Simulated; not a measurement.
{"formula": "LiGaS2", "space_group": "Pna2_1", "property": "Seebeck coefficient against doping and temperature", "of": {"carriers": "electrons"}, "method": {"name": "Boltzmann equation at a constant relaxation time, on r²SCAN's bands with spin–orbit coupling", "program": "The DFT code and BoltzTraP2 26.3.1", "known_error": "In our only tests with gaps over 1 eV in r²SCAN, on three oxides and TiCoSb, whose gaps reach 2.2 eV, it fell short of all 14 measured coefficients, typically by a third."}, "notes": ["BoltzTraP2 interpolated the bands from 119 k-points that symmetry leaves distinct, and misses further points near the edges by about 3 meV.", "Each mass is that of one parabolic band with as many electrons and the same conductivity or Seebeck coefficient.", "The values without an axis are for grains of all orientations side by side.", "While one sign of carrier conducts, the coefficient depends on how the relaxation time changes with energy, and not on its length. The second set of values has scattering in proportion to the density of states, which in doped crystals missed measurements by more, nearly always falling short, and sometimes had the wrong sign.", "The highest power factor is sought among the dopings of 10¹⁷ to 10²¹ per cm³ that give the coefficient the carriers' own sign, and leave the Fermi level within 0.5 eV of the gap.", "Doping only moves the Fermi level in the static crystal's bands, which is crude at 10²¹ per cm³. Phonon drag and polarons are left out, and whether the crystal can be so doped or so heated isn't calculated.", "The remaining notes are on the crystal's structure and ground state.", "The gap in r²SCAN is typically 20 to 30% too narrow, by our tests."], "structure": {"cell": {"a": 6.532, "b": 7.87, "c": 6.244}, "sites": [["Li", "4a", 0.0854, 0.1224, 0], ["Ga", "4a", 0.0734, 0.626, 0.0037], ["S", "4a", 0.0663, 0.6163, 0.3699], ["S", "4a", 0.0944, 0.1363, 0.3892]], "relaxed_in": "r²SCAN", "starting_structure": "a measured one from the Crystallography Open Database"}, "values": {"net_doping_per_cm3": [1e+18, 1e+19, 1e+20, 1e+21], "seebeck_coefficient_microvolt_per_K": {"300 K": [-389, -205, -126, -81], "600 K": [-592, -400, -246, -127], "900 K": [-708, -511, -324, -163]}, "seebeck_coefficient_with_scattering_by_density_of_states_microvolt_per_K": {"300 K": [-323, -140, 1, 0], "600 K": [-446, -252, -79, 14], "900 K": [-542, -344, -156, -17]}, "seebeck_coefficient_by_axis_microvolt_per_K": {"a": {"300 K": [-380, -194, -98, -84], "600 K": [-564, -373, -224, -134], "900 K": [-694, -498, -315, -168]}, "b": {"300 K": [-390, -206, -124, -100], "600 K": [-606, -415, -264, -151], "900 K": [-732, -535, -348, -185]}, "c": {"300 K": [-394, -212, -140, -64], "600 K": [-594, -401, -241, -100], "900 K": [-691, -494, -305, -136]}}, "conductivity_over_relaxation_time_1e18_per_ohm_m_s": {"300 K": [0.063, 0.61, 4.6, 28], "600 K": [0.041, 0.4, 3.4, 24], "900 K": [0.027, 0.27, 2.6, 20]}, "conductivity_over_relaxation_time_by_axis_1e18_per_ohm_m_s": {"a": {"300 K": [0.049, 0.47, 3.0, 14], "600 K": [0.027, 0.26, 2.1, 13], "900 K": [0.016, 0.16, 1.5, 11]}, "b": {"300 K": [0.064, 0.62, 4.7, 30], "600 K": [0.043, 0.42, 3.7, 29], "900 K": [0.032, 0.32, 3.0, 26]}, "c": {"300 K": [0.076, 0.75, 6.2, 40], "600 K": [0.052, 0.52, 4.5, 30], "900 K": [0.034, 0.34, 3.2, 23]}}, "fermi_level_above_the_conduction_band_bottom_eV": {"300 K": [-0.05, 0.02, 0.13, 0.25], "600 K": [-0.19, -0.07, 0.06, 0.22], "900 K": [-0.39, -0.21, -0.02, 0.18]}, "conductivity_mass_in_electron_masses": {"300 K": [0.45, 0.46, 0.61, 1.0], "600 K": [0.69, 0.71, 0.82, 1.2], "900 K": [1.0, 1.0, 1.1, 1.4]}, "seebeck_mass_in_electron_masses": {"300 K": [0.44, 0.47, 1.0, 2.8], "600 K": [1.1, 1.1, 1.5, 2.4], "900 K": [1.8, 1.8, 1.9, 2.3]}, "highest_power_factor_over_relaxation_time_1e10_W_per_m_K2_s": {"300 K": 21, "600 K": 39, "900 K": 54}, "doping_at_that_power_factor_per_cm3": {"300 K": 6e+20, "600 K": 8e+20, "900 K": 1e+21}, "seebeck_coefficient_at_that_power_factor_microvolt_per_K": {"300 K": -103, "600 K": -143, "900 K": -166}, "gap_of_these_bands_eV": 3.64}, "ground_state": {"method": "r²SCAN", "program": "dft", "energy_above_hull_meV_per_atom": 0, "magnetic_order": "none"}, "notes_on_the_results": {"notes": ["The bands have a gap of 3.64 eV, against a gap of 3.66 eV without spin–orbit coupling.", "Within 0.3 eV of their bottom, the conduction bands have minima at Γ (one valley), at a point near k = (0.37, 0, 0.35) (4 valleys, 0.17 eV higher), at the zone-boundary point k = (0.5, 0, 0) (one valley, shared by 2 bands, 0.21 eV higher) and at a point near k = (0.5, 0, 0.35) (2 valleys, in one spin–orbit branch, 0.23 eV higher). Here k is in the reciprocal axes of the conventional cell. Valleys with a barrier of under 15 meV between them count as one. Where the coupling parts the spins, a valley that is named for a point may lie beside it."]}, "run_times": {"this_property": ["r²SCAN+SOC single point with band energies, 3 runs (16 atoms, 36 k-points): from 20 s (bands at 27 k-points) to 29 s (bands at 98 k-points) on 16 vCPUs (AMD EPYC), summing to 70 s.", "BoltzTraP2, band interpolation and Boltzmann transport (16 atoms, 26 bands, 119 irreducible k-points): 7 s on 4 vCPUs (AMD EPYC).", "BoltzTraP2, band interpolation and search for valleys (16 atoms, 26 bands, 119 irreducible k-points): 3 s on 4 vCPUs (AMD EPYC).", "Together these used 19 vCPU-minutes."]}}